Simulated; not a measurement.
{"formula": "La4Sn2O", "space_group": "I4/mmm", "property": "electron–phonon coupling and superconductivity", "method": {"name": "An attempt at harmonic phonons and their coupling to the electrons by linear response in r²SCAN, without spin–orbit coupling", "program": "dft", "known_error": "In our tests, several metals that have been made had an imaginary phonon in PBEsol, and of the 48 that didn't, three had one in r²SCAN."}, "notes": ["The run wasn't on the structure given, but on the one to which it relaxes again in r²SCAN without moments.", "The remaining notes are on the crystal's structure and ground state.", "r²SCAN can give a metal moments that are too large, or that the real one lacks, and can choose the wrong order."], "structure": {"cell": {"a": 4.851, "c": 17.877}, "sites": [["La", "4c", 0, 0.5, 0], ["La", "4e", 0, 0, 0.1767], ["Sn", "4e", 0, 0, 0.3624], ["O", "2a", 0, 0, 0]], "relaxed_in": "r²SCAN", "starting_structure": "a calculated one from the Alexandria database"}, "values": {"electron_phonon_coupling_lambda": null, "superconducting_temperature_K": null}, "ground_state": {"method": "r²SCAN", "program": "dft", "energy_above_hull_meV_per_atom": 34, "magnetic_order": "ferromagnetic"}, "notes_on_the_results": {"notes": ["No value is given. The ground state has moments, which a run in PBEsol didn't keep, and this calculation is of the crystal without them.", "In r²SCAN it has an imaginary harmonic phonon, of 4.0i meV at q = (0.33, 0, 1) in the reciprocal axes of the cell that is given. The crystal may distort, or be held by its atoms' own motion, or the functional may be wrong. A mode this small can also come from too few k-points. In that phonon, O has 86% of the atoms' mean square displacement. That displacement is 96% along c. Of the mean square motion between O and its nearest neighbours (La), nearly all is across the bonds."]}, "run_times": {"this_property": ["r²SCAN single point, 2 runs (7 atoms): 5 s (75 k-points) and 14 s (392 k-points) on 4 vCPUs (AMD EPYC).", "r²SCAN relaxation (7 atoms, 243 k-points, 6 steps): 18 s on 4 vCPUs (AMD EPYC).", "r²SCAN DFPT electron–phonon coupling with its ground state, Boltzmann resistivity and Eliashberg equations, stopped early after an imaginary phonon (7 atoms, 72 k-points, 9-point q-mesh): 80 s on 16 vCPUs (AMD EPYC).", "Together these used 24 vCPU-minutes."]}}